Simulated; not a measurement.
{"series": "Capture at the levels of F_O–H_i in α-quartz SiO₂", "what_changes": "the charge", "about": "These values are gathered from the members' own records, and the series may have further members that aren't given here. A pair of members is compared in the methods that have both. The methods disagree on it if two put it in opposite orders, each by more than any stated margin, and it's otherwise too close to tell if one is within that margin. Signs are counted likewise. A percentage is null where the mean size is within the margin. Agreement between methods doesn't show that they're right.", "quantities": [{"quantity": "the level above the valence band, in eV", "methods_and_checks": ["DFT, in supercells of 120 to 224 sites, with the screened hybrid HSE06, r²SCAN with 1/ε∞ of exact exchange (DD-r²SCAN), the middle-range hybrid HISS and plain r²SCAN. Each has its own band edges and its own curves, along the line between the two charges' minima. A small v is a vacancy. HSE06's levels passed their lab check, missing 55 measured ones, mostly in Si, Ge and GaN, by 0.13 eV on average (10% of the gap), while HISS's and r²SCAN's failed it. HSE06's differences within a host missed by 0.14 eV, nearly their own mean size, its only three in oxides were about 0.4 eV too shallow, and no gate oxide or silicon nitride was checked."], "members": [{"member": "(+2/+1)", "note": "+1 is never the stable charge. Its own record has further notes."}, {"member": "(+1/0)", "note": "+1 is never the stable charge. Its own record has further notes."}, {"member": "(-1/-2)", "note": "-1 is never the stable charge. Its own record has further notes. In F_O–H_i(-1), F has left its site. In F_O–H_i(-2), F has left its site.", "HSE06": 6.3, "DD-r²SCAN": 8.2, "HISS": 7.09, "r²SCAN": 5.48}]}, {"quantity": "the mean of the two charges' relaxation energies, in eV"}, {"quantity": "the classical barrier to capturing an electron, in eV, where the level is in the gap and the curves give one under 2.5", "methods_and_checks": ["DFT, in supercells of 120 to 224 sites, with the screened hybrid HSE06, r²SCAN with 1/ε∞ of exact exchange (DD-r²SCAN), the middle-range hybrid HISS and plain r²SCAN. Each has its own band edges and its own curves, along the line between the two charges' minima. A small v is a vacancy. These missed their lab check: half of 16 in HSE06 were 0.12 to 2.3 eV where the measured activation energy is under 0.09, so a high one doesn't show that the real capture is slow."], "members": [{"member": "(+2/+1)", "note": "+1 is never the stable charge. Its own record has further notes. HSE06's, DD-r²SCAN's, HISS's and r²SCAN's rest on an extended curve.", "DD-r²SCAN": 0.0}, {"member": "(+1/0)", "note": "+1 is never the stable charge. Its own record has further notes."}, {"member": "(-1/-2)", "note": "-1 is never the stable charge. Its own record has further notes. In F_O–H_i(-1), F has left its site. In F_O–H_i(-2), F has left its site.", "DD-r²SCAN": 0.0, "HISS": 0.02}]}, {"quantity": "the classical barrier to capturing a hole, in eV, where the level is in the gap and the curves give one under 2.5", "methods_and_checks": ["DFT, in supercells of 120 to 224 sites, with the screened hybrid HSE06, r²SCAN with 1/ε∞ of exact exchange (DD-r²SCAN), the middle-range hybrid HISS and plain r²SCAN. Each has its own band edges and its own curves, along the line between the two charges' minima. A small v is a vacancy. These missed their lab check: half of 16 in HSE06 were 0.12 to 2.3 eV where the measured activation energy is under 0.09, so a high one doesn't show that the real capture is slow."], "members": [{"member": "(+2/+1)", "note": "+1 is never the stable charge. Its own record has further notes."}, {"member": "(+1/0)", "note": "+1 is never the stable charge. Its own record has further notes. HSE06's, DD-r²SCAN's, HISS's and r²SCAN's rest on an extended curve."}, {"member": "(-1/-2)", "note": "-1 is never the stable charge. Its own record has further notes. In F_O–H_i(-1), F has left its site. In F_O–H_i(-2), F has left its site. HSE06's is over 2.5."}]}]}